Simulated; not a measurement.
{"formula": "RbPbAuS2", "space_group": "Cmme", "property": "effective masses", "method": {"name": "r²SCAN+rVV10 without spin–orbit coupling or phonons, as the bare bands' conductivity masses, averaged over each edge's carriers at 300 K", "program": "The DFT code and BoltzTraP2 26.3.1", "known_error": "Without spin–orbit coupling, masses in compounds of Tl, Pb, Bi, Po or At can be far off, and in our tests on two lead chalcogenides were about four times the measured ones or more."}, "notes": ["A carrier's mass is the harmonic mean over directions.", "The distance to the next band is the least at one k-point, among the states within 0.1 eV of the edge.", "Spin–orbit coupling on its heavy atoms can change the masses markedly.", "Coordinates of k are in the reciprocal axes of the conventional cell.", "The remaining notes are on the crystal's structure and ground state.", "Without spin–orbit coupling, the gap in r²SCAN+rVV10 of a compound of Pb, Bi or Po can be far wider than the real one, as it is in PbTe and Bi₂Te₃.", "With spin–orbit coupling a gap in r²SCAN+rVV10 is usually too narrow, so it needn't be nearer the real one than the gap without."], "values": {"electron_mass_mₑ": 0.39, "electron_masses_by_direction_mₑ": {"along c": 0.22, "along b": 0.61, "along a": 0.64}, "electron_density_of_states_mass_mₑ": 0.43, "effective_density_of_conduction_states_at_300_K_per_cm3": 7.2e+18, "conduction_bottom_at": "Γ", "distance_to_the_next_conduction_band_eV": 0.78, "hole_mass_mₑ": 1.2, "hole_masses_by_direction_mₑ": {"along b": 0.75, "along a": 1.5, "along c": 2.0}, "hole_density_of_states_mass_mₑ": 1.3, "effective_density_of_valence_states_at_300_K_per_cm3": 3.8e+19, "valence_top_at": "zone-boundary point k = (0, 1, 0)", "distance_to_the_next_valence_band_eV": 0.74}, "structure": {"cell": {"a": 7.209, "b": 14.897, "c": 5.559}, "sites": [["Rb", "4g", 0, 0.25, 0.2598], ["Pb", "4a", 0.25, 0, 0], ["Au", "4d", 0, 0, 0.5], ["S", "8m", 0, 0.1236, 0.7545]], "relaxed_in": "r²SCAN+rVV10", "starting_structure": "a calculated one from the Alexandria database"}, "ground_state": {"method": "r²SCAN+rVV10", "program": "dft", "energy_above_hull_meV_per_atom": 104, "magnetic_order": "none"}, "run_times": {"this_property": ["r²SCAN+rVV10 single point with band energies, 6 runs (10 atoms, 90 k-points): from 11 s (bands at 36 k-points) to 26 s (bands at 320 k-points) on 16 vCPUs (Intel Xeon), summing to 1.8 min.", "BoltzTraP2, band interpolation and Boltzmann transport (10 atoms, 2 bands, 629 irreducible k-points): 18 s on 4 vCPUs (AMD EPYC).", "Together these used 30 vCPU-minutes."]}}